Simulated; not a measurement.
{"formula": "K3Yb(SO4)3", "space_group": "Cc", "property": "electric field gradients and quadrupole couplings", "method": {"name": "r²SCAN", "program": "dft", "known_error": "In our tests on 74 crystals, none a known magnet or with a U, 83 quadrupole couplings lay typically 10% from the measured ones, but small ones can be far off, and in four salts with nearly degenerate d orbitals Fe's Mössbauer splittings were mostly 1.6 to 3 times too large."}, "notes": ["The gradients are for atoms at rest. Vzz is the tensor's principal value of largest size. A coupling is the size of eQVzz/h, for the isotope's tabulated quadrupole moment Q (Stone, IAEA, INDC(NDS)-0833, 2021). A site's number counts its element's sites in the structure's order.", "Spin–orbit coupling is left out, which can move the gradients at and beside Yb. In our tests it moved some heavy elements' by next to nothing, and Bi's in Bi₂Se₃ by over half.", "The gradients are those of the magnetic state, whose order, uneven filling of the orbitals or slight distortion can give a site a gradient or an asymmetry that the structure's symmetry forbids. Where it makes a site's atoms differ, the largest is given. An NQR line leaves out the hyperfine field of that order, which would split it.", "The remaining notes are on the crystal's structure and ground state.", "r²SCAN binds trivalent Yb too weakly, by about 0.6 eV for each Yb atom beyond its usual error, and divalent YbCl₂ by 0.4, in our tests against measurement. It also puts Yb's filled 4f levels too high, which narrows the gap of a compound of divalent Yb or closes it.", "Beside the open 4f shell of trivalent Ce, Eu or Yb, the gap in r²SCAN usually opens at the 4f levels, and was 4 to 8 times too narrow in our tests on five oxides.", "With spin–orbit coupling a gap in r²SCAN is usually too narrow, so it needn't be nearer the real one than the gap without.", "r²SCAN can choose the wrong magnetic order, or give one to a crystal that really has none."], "caution": "Some of these results are doubtful; see the notes after them.", "structure": {"cell": {"a": 10.318, "b": 14.966, "c": 9.028, "beta": 124.23}, "sites": [["K", "4a", 0, 0.018, 0], ["K", "4a", 0.0975, 0.4363, 0.9063], ["K", "4a", 0.139, 0.2444, 0.2454], ["Yb", "4a", 0.3298, 0.1584, 0.8912], ["S", "4a", 0.2453, 0.357, 0.6268], ["S", "4a", 0.3202, 0.0603, 0.5216], ["S", "4a", 0.4927, 0.31, 0.2406], ["O", "4a", 0.0662, 0.1461, 0.6567], ["O", "4a", 0.0808, 0.3335, 0.4787], ["O", "4a", 0.1222, 0.1918, 0.9359], ["O", "4a", 0.1588, 0.0622, 0.3628], ["O", "4a", 0.247, 0.4436, 0.7036], ["O", "4a", 0.3051, 0.2874, 0.7695], ["O", "4a", 0.322, 0.0681, 0.6872], ["O", "4a", 0.3399, 0.3561, 0.5524], ["O", "4a", 0.357, 0.3598, 0.2062], ["O", "4a", 0.3918, 0.0296, 0.0367], ["O", "4a", 0.4162, 0.1303, 0.5155], ["O", "4a", 0.4482, 0.2166, 0.175]], "relaxed_in": "r²SCAN", "starting_structure": "a calculated one from the Materials Project"}, "values": {"sites": {"K1": {"Vzz_1e21_V_per_m2": 2.54, "asymmetry": 0.09, "Vzz_axis": "at 57° to its shortest bond (to O)", "isotope": "39K", "quadrupole_coupling_size_MHz": 3.71, "highest_NQR_line_MHz": 1.86}, "K2": {"Vzz_1e21_V_per_m2": -1.72, "asymmetry": 0.5, "Vzz_axis": "at 70° to its shortest bond (to O)", "isotope": "39K", "quadrupole_coupling_size_MHz": 2.5, "highest_NQR_line_MHz": 1.3}, "K3": {"Vzz_1e21_V_per_m2": -0.51, "asymmetry": 0.87, "Vzz_axis": "towards a neighbouring O", "isotope": "39K", "quadrupole_coupling_size_MHz": 0.739, "highest_NQR_line_MHz": 0.414}, "Yb": {"Vzz_1e21_V_per_m2": null}, "S1": {"Vzz_1e21_V_per_m2": -2.58, "asymmetry": 0.94, "isotope": "33S", "quadrupole_coupling_size_MHz": 4.33, "highest_NQR_line_MHz": 2.46}, "S2": {"Vzz_1e21_V_per_m2": -2.49, "asymmetry": 0.74, "isotope": "33S", "quadrupole_coupling_size_MHz": 4.18, "highest_NQR_line_MHz": 2.27}, "S3": {"Vzz_1e21_V_per_m2": -1.91, "asymmetry": 0.22, "isotope": "33S", "quadrupole_coupling_size_MHz": 3.21, "highest_NQR_line_MHz": 1.62}, "O1": {"Vzz_1e21_V_per_m2": 12.8, "asymmetry": 0.19, "isotope": "17O", "quadrupole_coupling_size_MHz": 7.9, "highest_NQR_line_MHz": 2.35}, "O2": {"Vzz_1e21_V_per_m2": 13.9, "asymmetry": 0.06, "isotope": "17O", "quadrupole_coupling_size_MHz": 8.6, "highest_NQR_line_MHz": 2.58}, "O3": {"Vzz_1e21_V_per_m2": 12.8, "asymmetry": 0.13, "isotope": "17O", "quadrupole_coupling_size_MHz": 7.9, "highest_NQR_line_MHz": 2.36}, "O4": {"Vzz_1e21_V_per_m2": 12.9, "asymmetry": 0.03, "isotope": "17O", "quadrupole_coupling_size_MHz": 7.98, "highest_NQR_line_MHz": 2.39}, "O5": {"Vzz_1e21_V_per_m2": 13.1, "asymmetry": 0.05, "isotope": "17O", "quadrupole_coupling_size_MHz": 8.09, "highest_NQR_line_MHz": 2.43}, "O6": {"Vzz_1e21_V_per_m2": 13.9, "asymmetry": 0.03, "isotope": "17O", "quadrupole_coupling_size_MHz": 8.63, "highest_NQR_line_MHz": 2.59}, "O7": {"Vzz_1e21_V_per_m2": 13.9, "asymmetry": 0.09, "isotope": "17O", "quadrupole_coupling_size_MHz": 8.6, "highest_NQR_line_MHz": 2.58}, "O8": {"Vzz_1e21_V_per_m2": 13.1, "asymmetry": 0.05, "isotope": "17O", "quadrupole_coupling_size_MHz": 8.1, "highest_NQR_line_MHz": 2.43}, "O9": {"Vzz_1e21_V_per_m2": 12.6, "asymmetry": 0.12, "isotope": "17O", "quadrupole_coupling_size_MHz": 7.79, "highest_NQR_line_MHz": 2.33}, "O10": {"Vzz_1e21_V_per_m2": 13.7, "asymmetry": 0.07, "isotope": "17O", "quadrupole_coupling_size_MHz": 8.5, "highest_NQR_line_MHz": 2.55}, "O11": {"Vzz_1e21_V_per_m2": 13.1, "asymmetry": 0.06, "isotope": "17O", "quadrupole_coupling_size_MHz": 8.09, "highest_NQR_line_MHz": 2.43}, "O12": {"Vzz_1e21_V_per_m2": 13.7, "asymmetry": 0.26, "isotope": "17O", "quadrupole_coupling_size_MHz": 8.49, "highest_NQR_line_MHz": 2.51}}}, "ground_state": {"method": "r²SCAN", "program": "dft", "energy_above_hull_meV_per_atom": 0, "magnetic_order": "ferromagnetic", "kind_of_order_is_decided_in_this_method": false}, "notes_on_the_results": {"notes": ["In 10²¹ V/m², Vzz comes out as −7.31 (asymmetry 0.74) at Yb. That isn't given as a value, since the f shell may be partly filled, and this calculation can't be relied on for which of its orbitals are filled.", "Where the asymmetry is near 1, Vzz's sign and axis say little.", "The remaining notes are on the crystal's structure and ground state.", "Learned potentials relaxed some other structures of this formula and put them higher, and DFT didn't calculate them, so one may still be lower.", "The magnetic order is undecided, since the lowest states are too close to rank with confidence.", "The ground state's band edges weren't searched for again with spin–orbit coupling, so its gap with that may be too wide."]}, "run_times": {"this_property": ["r²SCAN single point with electric field gradients (38 atoms, 4×4×4 k-mesh, spin-polarised): 5.3 min on 16 vCPUs (AMD EPYC)."]}}